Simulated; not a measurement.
{"formula": "CsGdZnTeSe2", "space_group": "Cmcm", "property": "Mössbauer parameters", "of": {"nucleus": "155Gd"}, "method": {"name": "r²SCAN+rVV10", "program": "dft", "known_error": "In our tests its isomer shifts missed 17 measured ones by 0.02 mm/s on average, of a range of 0.7."}, "notes": ["The parameters are for atoms at rest. Velocities are for the γ ray of 86.5 keV. The coupling is eQVzz, for the ground level's tabulated quadrupole moment Q of +1270 mb (Stone, IAEA, INDC(NDS)-0833, 2021).", "The isomer shift is against a source in SmPd₃, from the density at the nucleus by a straight line that is fitted to the measured shifts of 17 sites. Thirteen of those sites are in closely related silicides, and none is in an oxide. In our tests on three metals, Vzz was 0.4 to 1.6 times the measured one.", "Spin–orbit coupling is left out, which can move the gradients at and beside Gd and Te. In our tests it moved some heavy elements' by next to nothing, and Bi's in Bi₂Se₃ by over half.", "The gradients are those of the magnetic state, whose order, uneven filling of the orbitals or slight distortion can give a site a gradient or an asymmetry that the structure's symmetry forbids.", "The remaining notes are on the crystal's structure and ground state.", "The gap in r²SCAN+rVV10 is typically 20 to 30% too narrow, by our tests.", "With spin–orbit coupling a gap in r²SCAN+rVV10 is usually too narrow, so it needn't be nearer the real one than the gap without.", "r²SCAN+rVV10 can choose the wrong magnetic order, or give one to a crystal that really has none."], "caution": "The crystal's structure or ground state is in some doubt; see the notes after the results.", "structure": {"cell": {"a": 4.238, "b": 16.511, "c": 11.43}, "sites": [["Cs", "4c", 0, 0.238, 0.25], ["Gd", "4a", 0, 0, 0], ["Zn", "4c", 0, 0.5303, 0.25], ["Te", "4c", 0, 0.9279, 0.25], ["Se", "8f", 0, 0.3905, 0.5697]], "relaxed_in": "r²SCAN+rVV10", "starting_structure": "a calculated one from the Open Quantum Materials Database"}, "values": {"sites": {"Gd": {"isomer_shift_mm_per_s": 0.53, "quadrupole_coupling_mm_per_s": 4.34, "Vzz_1e21_V_per_m2": 9.87, "asymmetry": 0.43, "Vzz_axis": "towards a neighbouring Te"}}}, "ground_state": {"method": "r²SCAN+rVV10", "program": "dft", "energy_above_hull_meV_per_atom": 18, "magnetic_order": "antiferromagnetic"}, "notes_on_the_results": {"notes": ["No hyperfine field is given, since in our tests at Eu and Gd its contact part was 3 to 8 times the whole measured field.", "The remaining notes are on the crystal's structure and ground state.", "The ground state's band edges weren't searched for again with spin–orbit coupling, so its gap with that may be too wide."]}, "run_times": {"this_property": ["r²SCAN+rVV10 single point with electric field gradients (24 atoms, 72 k-points, spin-polarised): 3.2 min on 16 vCPUs (Intel Xeon)."]}}